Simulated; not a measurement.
{"material": "Cu₁₁Sb₃ with Co on 9 of 22 Cu sites and Bi on 1 of 6 Sb sites", "family": "alloyed compounds of solder joints and wire bonds", "design": {"compound": "Cu11Sb3", "pad_additive": "Co", "pad_percent": 40, "solder_additive": "Bi", "solder_percent": 20}, "method": "r²SCAN with PAW at 550 eV and 0.25 eV of Methfessel–Paxton smearing, on a k-mesh that stands for a block about 54 Å wide (80 Å for cells of up to eight atoms). The cell and atoms are relaxed within their starting symmetry, from a measured structure or a listed one that a learned potential may have relaxed. Additives sit where the learned potential PET-MAD, by relaxing candidates, finds them lowest. The elements and rivals were relaxed beforehand in the same way. Where a crystal has no moments and its bands overlap by under 0.4 eV, its gap is given too, in r²SCAN and HSE06, without spin–orbit coupling.", "check_against_measurements": {"summary": "For plain compounds the change of volume passed its check against diffraction, where differences between two missed by 1.6 percentage points (root mean square, 106 crystals), or 2.1 for those of Fe and Co (19). So did an additive's effect on it in alloys without Fe or Co, missing by 0.8 in 10 series. The heat was compared with calorimetry on 52 crystals, and on 11 additions, whose effects it missed by 3.7 kJ for each mole of atoms, against a bar of 2.5, and the energy above rivals is unchecked.", "properties": {"change of volume": {"bar": "missed, with an error in an additive's effect of 1.01 percentage points in alloys with Fe or Co, the only ones that missed, against a bar of 1 and 1.7 for predicting no change", "least_change_taken_as_resolved": "2.2 percentage points"}, "heat of reaction": {"bar": "missed, with an error in a change of 11 kJ for each mole of atoms, against a bar of 8 and 27 for predicting no change", "least_change_taken_as_resolved": "11.1 kJ/mol of atoms"}}}, "no_result": "The electrons did not reach self-consistency.", "run_times": ["search of arrangements with the learned potential PET-MAD (28 atoms): 343 s on 16 vCPUs (AMD EPYC).", "a step, with no result: 5,780 s on 16 vCPUs (Intel Xeon)."]}